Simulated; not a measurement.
{"formula": "Ta3O8", "space_group": "Pmma", "property": "orbital make-up of the electronic states", "method": {"name": "r²SCAN, with Löwdin's projections of the states", "program": "our DFT code", "known_error": "In our tests on 61 crystals, our DFT code and VASP agreed within 0.05 eV on a centre and 1 point on a share nine times in ten, but another choice of orbitals often changes a share by 10 to 60% of itself, and typically moves a centre by 0.1 eV, or by 0.3 for an early metal's d and 0.7 for a metal's p."}, "notes": ["Our DFT code projects the states on free atoms' orbitals, made orthogonal by Löwdin's method, and our own script averages over energy, so counts and shares are approximate.", "A shell's centre is the mean energy of the middle 80% of its filled states, over all its element's atoms, and its marks are the means around their 10% and 90% points. Its count includes its share of the bonds, so a formally empty shell has one too.", "What a shell has below the lowest energy that is counted, as in the 2s bands of N, O and F, is left out, so its count can be short.", "Energies are from the Fermi level, and states are counted down to −12 eV. A shell may have gaps between its marks, so its centre is a mean and needn't be a level. Weight in a distant band can pull a mark far out, and the centre too.", "Densities of states are of both spins, and are converged to about 5%, except beside narrow peaks and in dips. Those at the Fermi level are averaged over about 0.1 eV, so beside a steep edge they take in its tail.", "The rest of the states lies in shells that aren't named, such as most elements' outer s, or in no orbital, as between the atoms. Most metals' empty p shells aren't projected on, so their neighbours' counts and shares take in part of that weight.", "These states are calculated without spin–orbit coupling, which would split Ta 5d.", "The remaining notes are on the crystal's structure and ground state.", "r²SCAN can give a metal moments that are too large, or that the real one lacks, and can choose the wrong order."], "caution": "The crystal's structure or ground state is in some doubt; see the notes after the results.", "values": {"filled_shells": {"Ta 5d": {"electrons_per_atom": 2.2, "centre_eV": -3.74, "lower_mark_eV": -5.5, "upper_mark_eV": -1.8}, "O 2p": {"electrons_per_atom": 4.8, "centre_eV": -2.43, "lower_mark_eV": -5.0, "upper_mark_eV": -0.6}}, "states_at_the_fermi_level_per_eV_per_atom": 0.24, "mean_states_per_eV_per_atom_in_ranges_from_the_fermi_level": {"−1.5 to 0 eV": 0.84, "−0.3 to 0 eV": 0.4, "0 to 0.3 eV": 0.21, "0 to 1.5 eV": 0.061}, "shares_at_the_fermi_level_percent": {"O 2p": 98, "Ta 5d": 1, "the rest": 1}, "states_at_the_fermi_level_per_eV_per_atom_of_its_element": {"Ta 5d": 0.005, "O 2p": 0.32}}, "structure": {"cell": {"a": 16.848, "b": 3.886, "c": 9.03}, "sites": [["Ta", "2e", 0.25, 0, 0.0584], ["Ta", "2e", 0.25, 0, 0.6915], ["Ta", "4i", 0.0596, 0, 0.8142], ["Ta", "4i", 0.1296, 0, 0.4011], ["O", "2a", 0, 0, 0], ["O", "2e", 0.25, 0, 0.4636], ["O", "2f", 0.25, 0.5, 0.0495], ["O", "2f", 0.25, 0.5, 0.6974], ["O", "4i", 0.0218, 0, 0.3338], ["O", "4i", 0.132, 0, 0.6254], ["O", "4i", 0.1673, 0, 0.2011], ["O", "4i", 0.175, 0, 0.88], ["O", "4j", 0.0613, 0.5, 0.8258], ["O", "4j", 0.129, 0.5, 0.4125]], "relaxed_in": "r²SCAN", "starting_structure": "a calculated one from the Alexandria database"}, "ground_state": {"method": "r²SCAN", "program": "our DFT code", "energy_above_hull_meV_per_atom": 91, "magnetic_order": "ferromagnetic", "kind_of_order_is_decided_in_this_method": false}, "notes_on_the_results": {"notes": ["Within 1.5 eV of the Fermi level the density of states, per eV and atom and averaged over about 0.1 eV, is highest (1.08) at −0.95 eV. Within 1.5 eV of the Fermi level it is lowest (0.000) at the upper end of that range.", "The remaining notes are on the crystal's structure and ground state.", "The magnetic order is undecided, since the lowest states are too close to rank with confidence.", "The ground state's Fermi level lies about 0.5 eV below a gap of about 2.7 eV, with 4 holes between them for every 44 atoms. The crystal's carriers and moments are those of holes in its anions' p bands. A functional without exact exchange spreads such holes too far, and so can a hybrid on the same symmetric structure. A real crystal would probably trap them, on single anions or in bonds between two, and not be a magnetic metal."]}, "run_times": {"this_property": ["Our DFT code, r²SCAN single point with density of states (44 atoms, 108 k-points, 544-point k-mesh for the density of states, spin-polarised): 20 min on 16 vCPUs (AMD EPYC)."]}}